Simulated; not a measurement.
{"formula": "Sc(NH3)Cl3", "space_group": "P-1", "property": "dielectric response", "method": {"name": "r²SCAN perturbation theory for the field, and r²SCAN+rVV10 finite displacements for the vibrations, at 0 K", "program": "dft", "known_error": "In our tests against measurements, in r²SCAN, electronic permittivities under 5, in transition metals' compounds, were typically 10% off (4 crystals), and static ones under 20 were 4% off (85, mostly measured at room temperature), but no tested crystal was molecular or hydrogen-bonded."}, "notes": ["Harmonic stretches of bonds to H lie several per cent above the real ones.", "Any group that turns in the real crystal, and would add to the static permittivity, is held here in one orientation.", "The indices and the reflectance, at normal incidence, hold well below the gap and above the vibrations, and the polarisability is by Clausius and Mossotti's relation. A single permittivity is a mean over directions, and the single index and the reflectance follow from the mean electronic permittivity. The principal indices are listed lowest first, and the birefringence is their spread.", "Tensors have x along a and y in the plane of a and b, and a Born tensor is that of the atom at its site's listed position, with a row for each direction of the field. An element's sites are numbered in the structure's order.", "The listed frequencies are harmonic, at Γ and transverse, with each degenerate set given once. Stability away from Γ wasn't calculated.", "The remaining notes are on the crystal's structure and ground state.", "The gap in r²SCAN+rVV10 is typically 20 to 30% too narrow, by our tests."], "caution": "Some of these results are doubtful; see the notes after them.", "values": {"static_permittivity": 5.72, "electronic_permittivity": 2.97, "ionic_permittivity": 2.74, "refractive_index": 1.72, "principal_refractive_indices": [1.677, 1.72, 1.773], "birefringence": 0.096, "reflectance_below_the_gap": 0.071, "electronic_polarisability_Å3_per_formula_unit": 12.5, "static_permittivity_tensor": [[5.16, 0.8, -1.18], [0.8, 6.04, -0.37], [-1.18, -0.37, 5.94]], "electronic_permittivity_tensor": [[2.89, 0.08, -0.11], [0.08, 3.0, -0.05], [-0.11, -0.05, 3.03]], "born_charges_e": [{"site": "Sc1", "mean": 3.27, "tensor": [[3.05, 0.07, -0.58], [0.09, 3.34, -0.14], [-0.66, -0.13, 3.43]]}, {"site": "Sc2", "mean": 3.29, "tensor": [[3.15, 0.62, -0.33], [0.62, 3.32, -0.11], [-0.28, -0.11, 3.41]]}, {"site": "N1", "mean": -0.99, "tensor": [[-0.97, -0.23, -0.24], [-0.27, -1.0, -0.07], [-0.19, -0.11, -1.02]]}, {"site": "N2", "mean": -0.99, "tensor": [[-0.95, 0.2, 0.27], [0.23, -1.05, -0.09], [0.25, -0.06, -0.95]]}, {"site": "H1", "mean": 0.32, "tensor": [[0.4, 0, 0.03], [-0.05, 0.29, -0.01], [-0.01, -0.03, 0.28]]}, {"site": "H2", "mean": 0.41, "tensor": [[0.21, -0.04, 0.01], [-0.1, 0.76, -0.16], [0.02, 0.01, 0.26]]}, {"site": "H3", "mean": 0.43, "tensor": [[0.25, 0.02, 0.19], [-0.01, 0.26, 0.14], [-0.01, -0.01, 0.77]]}, {"site": "H4", "mean": 0.4, "tensor": [[0.19, 0.01, -0.16], [0.01, 0.25, 0.13], [0.04, -0.05, 0.76]]}, {"site": "H5", "mean": 0.41, "tensor": [[0.23, 0, -0.03], [0.06, 0.74, -0.18], [-0.02, -0.03, 0.27]]}, {"site": "H6", "mean": 0.32, "tensor": [[0.36, -0.02, 0.02], [0.02, 0.26, -0.03], [0.06, -0.01, 0.33]]}, {"site": "Cl1", "mean": -1.12, "tensor": [[-0.87, 0.2, 0.52], [0.13, -0.94, 0.25], [0.45, 0.23, -1.54]]}, {"site": "Cl2", "mean": -1.12, "tensor": [[-0.91, -0.45, -0.15], [-0.42, -1.35, 0.37], [-0.08, 0.39, -1.1]]}, {"site": "Cl3", "mean": -1.18, "tensor": [[-1.09, 0.44, 0.42], [0.51, -1.33, -0.37], [0.45, -0.36, -1.12]]}, {"site": "Cl4", "mean": -1.2, "tensor": [[-1.19, -0.46, -0.38], [-0.53, -1.27, -0.33], [-0.43, -0.35, -1.13]]}, {"site": "Cl5", "mean": -1.13, "tensor": [[-0.91, 0.23, 0.43], [0.18, -0.96, 0.26], [0.4, 0.24, -1.53]]}, {"site": "Cl6", "mean": -1.13, "tensor": [[-0.95, -0.58, 0], [-0.48, -1.32, 0.35], [0.01, 0.39, -1.12]]}], "infrared_active_frequencies_cm-1": [39, 53, 59, 74, 103, 109, 114, 126, 132, 144, 144, 158, 161, 169, 174, 188, 191, 209, 216, 227, 238, 272, 282, 283, 302, 326, 353, 424, 424, 602, 605, 618, 627, 1285, 1290, 1624, 1625, 1632, 1635, 3348, 3357, 3414, 3427, 3495, 3504], "permittivity_that_each_adds": [0.07, 0.06, 0.01, 0.11, 0.03, 0.07, 0.02, 0.25, 0.06, 0.1, 0.05, 0.06, 0.02, 0.04, 0.07, 0.03, 0.05, 0.27, 0.09, 0.1, 0.04, 0.08, 0.29, 0.18, 0.13, 0.23, 0.09, 0.02, 0.03, 0.02, 0.02, 0.03, 0.0, 0.01, 0.01, 0.0, 0.0, 0.0, 0.0, 0.0, 0.01, 0.01, 0.0, 0.0, 0.0], "other_optical_frequencies_cm-1": [30, 49, 50, 59, 83, 94, 102, 106, 117, 117, 132, 143, 146, 150, 160, 164, 168, 172, 188, 195, 210, 213, 221, 236, 270, 276, 289, 310, 332, 352, 420, 424, 604, 609, 619, 634, 1291, 1295, 1625, 1628, 1629, 1636, 3348, 3352, 3414, 3427, 3493, 3503], "highest_polar_longitudinal_frequency_cm-1": 3506}, "structure": {"cell": {"a": 6.924, "b": 9.06, "c": 9.141, "alpha": 72.44, "beta": 78.03, "gamma": 78.82}, "sites": [["Sc", "2i", 0.0834, 0.1948, 0.4386], ["Sc", "2i", 0.3999, 0.3087, 0.0503], ["N", "2i", 0.2918, 0.2866, 0.5353], ["N", "2i", 0.2982, 0.7983, 0.0425], ["H", "2i", 0.1843, 0.7729, 0.0036], ["H", "2i", 0.2756, 0.4062, 0.4997], ["H", "2i", 0.2674, 0.2569, 0.6541], ["H", "2i", 0.2681, 0.762, 0.1613], ["H", "2i", 0.2842, 0.9177, 0.0134], ["H", "2i", 0.4386, 0.2488, 0.5034], ["Cl", "2i", 0.0889, 0.4212, 0.2019], ["Cl", "2i", 0.1061, 0.955, 0.6633], ["Cl", "2i", 0.2087, 0.6786, 0.434], ["Cl", "2i", 0.2272, 0.1912, 0.9241], ["Cl", "2i", 0.4, 0.08, 0.2863], ["Cl", "2i", 0.4137, 0.5503, 0.8299]], "relaxed_in": "r²SCAN+rVV10", "starting_structure": "a measured one from the Crystallography Open Database"}, "ground_state": {"method": "r²SCAN+rVV10", "program": "dft", "energy_above_hull_meV_per_atom": 0, "magnetic_order": "none"}, "notes_on_the_results": {"notes": ["Of the 2.74 that the ions add to the mean permittivity, 0.29 comes from the vibration at 282 cm⁻¹ (kinetic energy 57% Cl and 38% Sc), 0.27 from that at 209 cm⁻¹ (75% Cl and 14% N) and 0.25 from that at 126 cm⁻¹ (64% Cl, 16% Sc and 12% N). The lowest vibration that adds 0.1 or more is at 74 cm⁻¹ (90% Cl), and adds 0.11. The polar vibrations' mean frequency, weighted by what each adds and taken over inverse squares, is 155 cm⁻¹. That leaves out those under 53 cm⁻¹, which together add only 0.07.", "The lowest optical vibration's kinetic energy is 73% Cl, 12% Sc and 12% N, and the highest one's 93% H.", "The lowest vibration at Γ, at 30 cm⁻¹, is too near zero to tell whether the crystal would distort.", "The structure's symmetry forbids piezoelectricity."]}, "run_times": {"this_property": ["r²SCAN+rVV10 finite-difference Γ-point phonons with their ground state (32 atoms, 24 k-points): 8.9 min on 16 vCPUs (AMD EPYC).", "r²SCAN DFPT permittivity and Born charges with their ground state (32 atoms, 24 k-points, further k-points of its own for the field's response): 20 s on 16 vCPUs (AMD EPYC).", "Together these used 2.5 vCPU-hours."]}}